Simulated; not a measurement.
{"formula": "ZrPt", "space_group": "Pnma", "property": "electric field gradients and quadrupole couplings", "method": {"name": "r²SCAN", "program": "dft", "known_error": "These runs use's own PAW data, which differ from the ground state's."}, "notes": ["The gradients are for atoms at rest. Vzz is the tensor's principal value of largest size. A coupling is the size of eQVzz/h, for the isotope's tabulated quadrupole moment Q (Stone, IAEA, INDC(NDS)-0833, 2021).", "Spin–orbit coupling is left out, which can move the gradients at and beside Pt. In our tests it moved some heavy elements' by next to nothing, and Bi's in Bi₂Se₃ by over half.", "We haven't compared a gradient at Pt with measurement, so the known error doesn't cover it."], "caution": "Some of these results are doubtful; see the notes after them.", "structure": {"cell": {"a": 6.444, "b": 4.355, "c": 5.451}, "sites": [["Zr", "4c", 0.1784, 0.25, 0.1432], ["Pt", "4c", 0.0455, 0.25, 0.6615]], "relaxed_in": "r²SCAN", "starting_structure": "a calculated one from the Alexandria database"}, "values": {"sites": {"Zr": {"Vzz_1e21_V_per_m2": -5.6, "asymmetry": 0.89, "isotope": "91Zr", "quadrupole_coupling_size_MHz": 23.8, "highest_NQR_line_MHz": 6.41}, "Pt": {"Vzz_1e21_V_per_m2": 28.8, "asymmetry": 0.12, "Vzz_axis": "at 89° to its shortest bond (to Zr)"}}}, "ground_state": {"method": "r²SCAN", "program": "dft", "energy_above_hull_meV_per_atom": 17, "magnetic_order": "none"}, "notes_on_the_results": {"notes": ["Among the atoms of Pt, Vzz lies along 2 different directions.", "By Löwdin's projections in the DFT code, Pt's d orbitals hold 8.89 electrons, and dxy + dx²−y² − (dxz + dyz)/2 − dz² is −0.06, with z along the axis of Vzz. These counts move charge from anions to cations, so they compare only between sites with like neighbours, and to about 0.03 electron. A positive imbalance makes Vzz more positive, but uneven p orbitals, which aren't counted, often outweigh it.", "The gradient at Pt is what is left of large parts that cancel.", "At Zr, a coarser mesh of k-points may change the gradient by up to a quarter, or by 0.04 × 10²¹ V/m² where it is small.", "Where the asymmetry is near 1, Vzz's sign and axis say little.", "The remaining notes are on the crystal's structure and ground state.", "The crystal lies 17 meV per atom above another structure of this formula, one from the Materials Project in space group Cmcm."]}, "run_times": {"this_property": ["r²SCAN single point with electric field gradients (8 atoms, 2,574 k-points): 73 s on 4 vCPUs (Intel Xeon).", "r²SCAN single point with electric field gradients on a coarser k-mesh as a check (8 atoms, 1,232 k-points): 46 s on 4 vCPUs (Intel Xeon).", "r²SCAN single point (8 atoms, 588 k-points): 49 s on 4 vCPUs (Intel Xeon).", "Together these used 11 vCPU-minutes."]}}